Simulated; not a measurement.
{"formula": "Rb2SrOs2O7", "space_group": "I4/mmm", "property": "orbital make-up of the electronic states", "method": {"name": "r²SCAN, with Löwdin's projections of the states", "program": "our DFT code", "known_error": "In our tests on 61 crystals, our DFT code and VASP agreed within 0.05 eV on a centre and 1 point on a share nine times in ten, but another choice of orbitals often changes a share by 10 to 60% of itself, and typically moves a centre by 0.1 eV, or by 0.3 for an early metal's d and 0.7 for a metal's p."}, "notes": ["Our DFT code projects the states on free atoms' orbitals, made orthogonal by Löwdin's method, and our own script averages over energy, so counts and shares are approximate.", "A shell's centre is the mean energy of the middle 80% of its filled states, over all its element's atoms, and its marks are the means around their 10% and 90% points. Its count includes its share of the bonds, so a formally empty shell has one too.", "What a shell has below the lowest energy that is counted, as in the 2s bands of N, O and F, is left out, so its count can be short.", "Energies are from the valence-band top, and states are counted down to −12 eV, or −17 for Rb 4p. A shell may have gaps between its marks, so its centre is a mean and needn't be a level. Weight in a distant band can pull a mark far out, and the centre too.", "The shares of the highest filled and the lowest empty state are means over any states that are degenerate with them. Those within 0.3 eV can differ, since a flatter band nearby can outweigh that state.", "The rest of the states lies in shells that aren't named, such as most elements' outer s, or in no orbital, as between the atoms. Most metals' empty p shells aren't projected on, so their neighbours' counts and shares take in part of that weight.", "The empty d shell of Sr is projected on for the shares, and not for the counts.", "The d shell of Sr is wide enough to take in part of the neighbours' states, so its weight in the filled states can be too high.", "These states are calculated without spin–orbit coupling, which would split Os 5d and Rb 4p.", "The remaining notes are on the crystal's structure and ground state.", "With spin–orbit coupling a gap in r²SCAN is usually too narrow, so it needn't be nearer the real one than the gap without.", "The magnetic orders were compared without spin–orbit coupling, which is strong on Os, and can change which is lowest.", "r²SCAN can choose the wrong magnetic order, or give one to a crystal that really has none."], "caution": "The crystal's structure or ground state is in some doubt; see the notes after the results.", "structure": {"cell": {"a": 3.92, "c": 22.241}, "sites": [["Rb", "4e", 0, 0, 0.1914], ["Sr", "2a", 0, 0, 0], ["Os", "4e", 0, 0, 0.4083], ["O", "2b", 0, 0, 0.5], ["O", "4e", 0, 0, 0.3246], ["O", "8g", 0, 0.5, 0.0854]], "relaxed_in": "r²SCAN", "starting_structure": "a calculated one from the Open Quantum Materials Database"}, "values": {"filled_shells": {"Rb 4p": {"electrons_per_atom": 5.9, "centre_eV": -10.68, "lower_mark_eV": -11.1, "upper_mark_eV": -10.1}, "Os 5d": {"electrons_per_atom": 5.4, "centre_eV": -4.78, "lower_mark_eV": -7.9, "upper_mark_eV": -0.4}, "O 2p": {"electrons_per_atom": 5.0, "centre_eV": -4.13, "lower_mark_eV": -7.4, "upper_mark_eV": -1.6}}, "shares_within_0.3_eV_of_the_valence_band_top_percent": {"O 2p": 52, "Os 5d": 45, "Sr 4d": 1, "the rest": 3}, "shares_within_0.3_eV_of_the_conduction_band_bottom_percent": {"Os 5d": 65, "O 2p": 30, "Sr 4d": 2, "the rest": 3}, "shares_of_the_highest_filled_state_percent": {"O 2p": 56, "Os 5d": 42, "the rest": 2}, "shares_of_the_lowest_empty_state_percent": {"Os 5d": 67, "O 2p": 28, "Sr 4d": 1, "the rest": 4}}, "ground_state": {"method": "r²SCAN", "program": "our DFT code", "energy_above_hull_meV_per_atom": 12, "magnetic_order": "antiferromagnetic"}, "notes_on_the_results": {"notes": ["The highest energy at which Rb 4p holds most of the states is −10.34 eV, and the next band begins 1.45 eV above that.", "The remaining notes are on the crystal's structure and ground state.", "Without a U, the gap in r²SCAN of a compound with moments on an open d shell can be several times too narrow."]}, "run_times": {"this_property": ["Our DFT code, r²SCAN single point with density of states, 2 runs (24 atoms, 6×6×6 k-mesh, 1,210-point k-mesh for the density of states, spin-polarised): 1.8 to 2.7 min each on 16 vCPUs (AMD EPYC).", "Of these, the runs added for the analysis of the shells (methods run: r²SCAN) used 43 vCPU-minutes.", "Of these, the runs added for the analysis of the band edges (methods run: r²SCAN) used 28 vCPU-minutes.", "A calculation may also rest on runs that weren't added for it."]}}